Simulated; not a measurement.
{"formula": "Ta2Pd3Se8", "space_group": "Pbam", "property": "point defect", "of": {"defect": "As on Se's site", "site": ["Se", "4g", 0.0322, 0.8434, 0]}, "method": {"name": "HSE06 supercell at one k-point, with the atoms held where r²SCAN left them after a search in PBEsol, and corrected for its size", "program": "VASP 6.6.1, with our DFT code for the band gap and the permittivities, and pydefect 0.10.1 for the correction"}, "notes": ["Each charge's spin was chosen at a k-point that splits degenerate levels, and in PBEsol unless another came close there, so a higher one may be the true one. Only the nearest neighbours are listed, so longer bonds may be left out."], "caution": "Some of these results are doubtful; see the notes after them.", "values": {"host_band_gap_eV": 1.24, "stable_charges": [0, -1], "transition_levels": [{"charges": "0/-1", "above_valence_band_eV": 0.35, "below_conduction_band_eV": 0.89}]}, "structure": {"cell": {"a": 11.053, "b": 15.456, "c": 3.583}, "sites": [["Pd", "2a", 0, 0, 0], ["Pd", "4g", 0.1406, 0.2782, 0], ["Ta", "4h", 0.2007, 0.8769, 0.5], ["Se", "4g", 0.0322, 0.8434, 0], ["Se", "4g", 0.2223, 0.9996, 0], ["Se", "4h", 0.0679, 0.3759, 0.5], ["Se", "4h", 0.2334, 0.7134, 0.5]], "relaxed_in": "r²SCAN", "starting_structure": "a calculated one from the Materials Project"}, "ground_state": {"method": "r²SCAN", "program": "our DFT code", "energy_above_hull_meV_per_atom": 0, "magnetic_order": "none"}, "notes_on_the_results": {"notes": ["Charges from +3 to −1 were calculated, in a supercell of 78 atoms whose images lie 10.7 Å apart. There, at one mean-value k-point, away from Γ, VASP relaxed 16 defect structures with PBEsol, and then, with r²SCAN, the best at each charge that the defect held. A relaxation stops, often at its first step in the second functional, once it is predicted to gain under 4 meV more in the first or 8 meV in the second, and that gain is counted. One that runs out of steps may have up to 50 meV left. The size correction (after Kumagai and Oba) uses a static permittivity of 11.5 to 17.7 by axis. Of three sites it is on the one that is lowest at a charge of −1, by 0.04 and 0.11 eV in PBEsol. Its other charges were started only there, and on another site its levels may differ. Of the four sites that Se has, only three were calculated.", "VASP then ran HSE06 on three of the defect's structures and on the perfect cell, with the atoms held. Those are the states that were stable in r²SCAN or might become so, and the hybrid hasn't tested any other charge. The valence-band top is the perfect cell's highest level, moved by r²SCAN's step from its k-point to the true top, and the gap of 1.2 eV is HSE06's by our DFT code. These values leave out spin–orbit coupling, which narrows the ground state's gap by 0.02 eV.", "A carrier is widely spread in the hybrid. In so small a cell its exchange with itself and the size correction then make its level too deep, so that isn't settled.", "A charge of +1 isn't counted, since its last carriers are probably the band's own, which only so small a cell holds near the defect.", "As the Fermi level rises through the gap, the defect's charge seems to go from +1 to 0, then −1. (+1/0) isn't settled, and came out 0.08 eV above the valence-band top and 1.15 eV below the conduction-band bottom. (0/−1) lies 0.35 eV above the valence-band top and 0.89 eV below the conduction-band bottom.", "Counting from the valence-band top, the study from r²SCAN's energies, in the same gap, has (0/−1) at 0.49 eV.", "At a charge of −1, it has 2 Pd at 2.45 to 2.60 Å and 2 Ta at 2.63 Å, where Se had 2 Pd at 2.45 to 2.68 Å and 2 Ta at 2.64 Å. At a charge of 0, with one unpaired electron and 41% of the atoms' spin on one As and one Pd, it has 2 Pd at 2.43 to 2.55 Å and 2 Ta at 2.67 Å, where Se had 2 Pd at 2.45 to 2.68 Å and 2 Ta at 2.64 Å. At a charge of +1, with two unpaired electrons, it has 2 Pd at 2.42 to 2.55 Å and 2 Ta at 2.67 Å, where Se had 2 Pd at 2.45 to 2.68 Å and 2 Ta at 2.64 Å.", "At a charge of +1 a carrier has a wide orbital, which in so small a cell gains up to 0.07 eV too much by exchange with itself, so it may be bound that much less.", "The remaining notes are on the crystal's structure and ground state.", "At its size, the gap in r²SCAN is typically 20 to 40% too narrow, by our tests, and can be under half the real one."], "on_the_method": {"known_error": "Only two deep acceptors' levels were checked, which were 0.06 and 0.13 eV deeper than measured."}}, "run_times": {"this_property": ["Our DFT code, r²SCAN single point (26 atoms, 20 k-points): 28 s on 4 vCPUs (AMD EPYC).", "Our DFT code, HSE06 single point with band energies (26 atoms, 24 k-points, bands at 5 k-points): 6.0 min on 32 vCPUs (AMD EPYC).", "Our DFT code, HSE06 single point (26 atoms, 24 k-points): 4.1 min on 32 vCPUs (AMD EPYC).", "Our DFT code, r²SCAN single point with band energies (26 atoms, 32 k-points, bands at 4 k-points): 44 s on 4 vCPUs (AMD EPYC).", "Our DFT code, r²SCAN DFPT Γ-point phonons, permittivity and Born charges with their ground state (26 atoms, 40 k-points, 144-point k-mesh for the density and further k-points of its own for the field's response): 18 s on one H100 GPU.", "pydefect, finite-size charge corrections, 26 runs: 2 to 3 s each on 4 vCPUs, summing to 63 s.", "Its runs, timed or not, include those on the perfect crystal, and the semilocal search for the defect's structures."]}}